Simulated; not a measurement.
{"formula": "ZnCo3F8", "space_group": "C222", "property": "relaxed structure and formation energy", "method": {"name": "r²SCAN+U (U = 2.3 eV on Co)", "program": "dft", "known_error": "On oxides and halides with a U in our tests, it missed measured formation enthalpies by 0.03 eV per atom and volumes by 1% on average. Its competing phases and elements may have used any of our builds. Put on one zero, their energies agreed within 0.13 meV per atom in nine of ten, but about one magnetic run in fifty ended in another state."}, "notes": ["A learned potential took the relaxation's first steps, and DFT finished it. No distortion of lower symmetry was looked for, except any that an order of spins or orbitals brings, so the crystal may be unstable against one.", "The hull is built from a list of measured and predicted phases of these elements, in the same method. Most of those were relaxed by a learned potential and then loosely by DFT, which in a few left the potential's cell as it was.", "The energies of the metals with a U, and of O₂, F₂ and Cl₂, each have a shift that is fitted to measured formation enthalpies.", "In our tests on fluorides of Cr and Co, the method favoured the metal's higher valence by about 0.2 eV per metal atom, which bears on the energy above the hull.", "A label such as Co1 counts that element's sites, in the structure's order.", "The formation energy is relative to hcp Zn, Co's fitted energy and F₂'s fitted energy.", "Our list of phases has no other structure of this formula, so none was compared.", "In our tests on five chlorides and bromides, the gap in r²SCAN with a U was up to 1.5 eV too narrow. We have tested no fluoride, whose gap may be several eV too narrow.", "r²SCAN+U can choose the wrong magnetic order, or give one to a crystal that really has none."], "caution": "Some of these results are doubtful; see the notes after them.", "structure": {"cell": {"a": 5.436, "b": 9.515, "c": 6.083}, "sites": [["Zn", "2a", 0, 0, 0], ["Co", "2d", 0, 0, 0.5], ["Co", "4k", 0.25, 0.25, 0.2487], ["F", "4g", 0, 0.215, 0], ["F", "4h", 0, 0.2145, 0.5], ["F", "8l", 0.2403, 0.0339, 0.2474]], "relaxed_in": "r²SCAN+U (U = 2.3 eV on Co)", "before_relaxation": {"source": "a calculated one from the Alexandria database", "space_group": "C222", "cell": {"a": 5.503, "b": 9.69, "c": 6.151}, "sites": [["Zn", "2a", 0, 0, 0], ["Co", "2d", 0, 0, 0.5], ["Co", "4k", 0.25, 0.25, 0.2489], ["F", "4g", 0, 0.2149, 0], ["F", "4h", 0, 0.2122, 0.5], ["F", "8l", 0.2405, 0.036, 0.2493]]}}, "values": {"formation_energy_eV_per_atom": -2.338, "energy_above_hull_meV_per_atom": 86, "band_gap_eV": 3.87, "gap_is_direct": false, "least_direct_gap_eV": 3.93, "density_g_per_cm3": 4.16, "volume_Å3_per_atom": 13.11, "magnetic_order": "ferrimagnetic", "kind_of_order_is_decided_in_this_method": false, "net_moment_μB_per_formula_unit": 3.0, "dimensions_of_bonding": 3, "is_polar": false, "nearest_neighbours_Å": {"Zn–F": 2.02, "Co–F": 2.04}, "neighbours": {"Zn": "6 F (4 at 2.02 and 2 at 2.05 Å) [ZnF₆ octahedron, angles 81 to 99°]", "Co1": "6 F at 2.04 Å [CoF₆ octahedron, angles 81 to 100°]", "Co2": "6 F (4 at 2.06 and 2 at 2.07 Å) [CoF₆ octahedron, angles 80 to 101°]", "F1": "1 Zn at 2.05 Å and 2 Co at 2.06 Å", "F2": "3 Co (1 at 2.04 and 2 at 2.07 Å)", "F3": "1 Zn at 2.02 Å and 2 Co at 2.04 and 2.06 Å"}, "shortest_distances_of_other_pairs_Å": {"Zn–Co": 3.04, "Co–Co": 3.14}, "lowest_mixture_of_other_formulas": [{"formula": "CoF2", "space_group": "P4_2/mnm", "share_of_atoms": 0.75, "formation_energy_eV_per_atom": -2.363, "structure_is_from": "the Materials Project"}, {"formula": "ZnF2", "space_group": "P4_2/mnm", "share_of_atoms": 0.25, "formation_energy_eV_per_atom": -2.605, "structure_is_from": "the Materials Project"}], "energy_above_that_mixture_meV_per_atom": 86}, "notes_on_the_results": {"notes": ["Through its 6 F, Zn shares edges with 6 Co. Through its 6 F, Co1 shares edges with 2 Zn and 4 Co. Through its 6 F, Co2 shares edges with 2 Zn and 2 Co, and corners with 4 Co (Co–F–Co 161°).", "The magnetic order is undecided, since the lowest states are too close to rank with confidence.", "Occupations of the d shells' natural orbitals, out of 1 for each spin, with U = 2.3 eV on Co: Co1, majority 1.00 × 5 and minority 1.00 × 2, 0.09 × 2, 0.03; Co2, majority 1.00 × 5 and minority 1.00 × 2, 0.08 × 2, 0.02.", "The electrons with a U may settle in several states, and this is the lowest that a search found in this cell. The orbitals with a U have less symmetry than the starting structure, and the atoms were free to follow.", "The band gap runs from the top of the valence bands at the zone-boundary point k = (0.5, 0.5, 0.5) in the minority spin to the bottom of the conduction bands at Γ in the other. The least direct gap within one spin lies at Γ. Here k is in the reciprocal axes of the conventional cell."]}, "run_times": {"relaxation_and_ground_state": ["The learned potential PET-OMat, first guess at the structure, which DFT may not use (12 atoms): 10 s on 4 vCPUs (AMD EPYC).", "r²SCAN+U single point, 13 runs: from 14 s (12 atoms, 60 k-points, light settings) to 49 s (24 atoms, 30 k-points, spin-polarised, light settings) on 4 vCPUs (AMD EPYC), summing to 5.6 min.", "r²SCAN+U single point, 5 runs (spin-polarised): from 14 s (24 atoms, 36 k-points, light settings) to 30 s (12 atoms, 252 k-points) on 16 vCPUs (AMD EPYC), summing to 89 s.", "r²SCAN+U search for the lowest filling of the orbitals, 2 runs (12 atoms, spin-polarised, light settings): 1.7 min (20 k-points) and 4.6 min (3×3×3 k-mesh) on 4 vCPUs (AMD EPYC).", "r²SCAN+U relaxation, 5 runs (spin-polarised): from 21 s (12 atoms, 72 k-points, 6 steps) to 1.7 min (24 atoms, 126 k-points, 5 steps) on 16 vCPUs (AMD EPYC), summing to 3.6 min.", "r²SCAN+U single point with band energies, 2 runs (12 atoms, 252 k-points, spin-polarised): 21 s (bands at 20 k-points) and 31 s (bands at 149 k-points) on 16 vCPUs (AMD EPYC).", "Together these used 2.4 vCPU-hours."]}}